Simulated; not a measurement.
{"formula": "YBO3", "space_group": "Cmcm", "property": "thermal expansion", "method": {"name": "the quasi-harmonic approximation to first order (Grüneisen's relation), by finite displacements in r²SCAN", "program": "The DFT code for the forces and stresses, with our own scripts for the phonons and their sums", "known_error": "In our test of r²SCAN on 31 insulators without moments, mostly simple and all bonded in three dimensions, the mean coefficient near 300 K was typically 9% from the measured one, and nine in ten were within 20%, while the seven whose axes were compared, all uniaxial, were typically 1 × 10⁻⁶/K off along an axis and 4 at worst, which a crystal that expands more may exceed."}, "notes": ["The phonons are frozen waves at 2 special wavevectors, in supercells of up to 60 atoms, with the crystal pulled and pushed by up to 0.8%.", "The modes and the stiffness are kept as at 0 K, so above 300 K a real crystal's coefficient usually rises further than these do.", "The full quasi-harmonic approximation, which lets the crystal soften as it swells and here, as a simplification, takes each frequency as a straight line in the strain, tends to overshoot in insulators.", "The listed modes are at the volume of 0 K, and their Grüneisen parameters are for pressure from all sides. A single mode's is less sure than a group's, above all at a low frequency.", "Left out are defects, melting and other changes of phase, and any anharmonicity beyond the modes' shift with strain.", "A mean coefficient is over the directions, and at one temperature unless a range is named. The bulk moduli are Reuss's bound. Those at 0 and 300 K are the static lattice's at those temperatures' volumes, so they have only the softening that comes from swelling. The modes are grouped by frequency, and their Grüneisen parameters are weighted by heat capacity. Those, the thermal pressures and any compliances are at the volume of 0 K with zero-point motion, and the mean coefficient is the thermal pressure over three times the modulus there.", "Wavevectors q are in the reciprocal axes of the conventional cell.", "The remaining notes are on the crystal's structure and ground state.", "The gap in r²SCAN is typically 20 to 30% too narrow, by our tests."], "values": {"mean_linear_expansion_at_300_K_1e-6_per_K": 6.7, "expansion_by_axis_at_300_K_1e-6_per_K": {"a": 8.8, "b": 7.9, "c": 3.4}, "thermal_pressure_by_axis_at_300_K_MPa_per_K": {"a": 3.5, "b": 3.4, "c": 3.2}, "compliances_at_0_K_per_TPa": {"S11": 4.52, "S22": 4.4, "S33": 4.04, "S12": -0.68, "S13": -1.45, "S23": -1.38}, "mean_linear_expansion_by_temperature_1e-6_per_K": {"100 K": 2.8, "200 K": 5.3, "300 K": 6.7, "400 K": 7.5, "500 K": 8.0, "700 K": 8.5, "1000 K": 8.9, "1300 K": 9.0}, "mean_linear_expansion_from_300_to_1000_K_1e-6_per_K": 8.3, "fully_quasi_harmonic_expansion_at_300_K_1e-6_per_K": 6.9, "mean_gruneisen_parameter_at_300_K": 1.42, "mean_frequency_by_third_of_the_modes_cm-1": {"lowest": 194, "middle": 451, "highest": 884}, "gruneisen_parameter_by_third_of_the_modes": {"lowest": 1.8, "middle": 1.1, "highest": 0.8}, "part_of_mean_expansion_by_third_of_the_modes_1e-6_per_K": {"lowest": 4.3, "middle": 1.9, "highest": 0.6}, "thermal_pressure_at_300_K_MPa_per_K": 3.4, "zero_point_swelling_percent_of_volume": 0.82, "volume_at_300_K_Å3_per_atom": 11.03, "density_at_300_K_g_per_cm3": 4.45, "static_bulk_modulus_GPa": 173, "bulk_modulus_at_0_K_GPa": 168, "bulk_modulus_at_300_K_GPa": 166, "heat_capacity_at_constant_pressure_at_300_K_J_per_K_mol_atoms": 15.9, "specific_heat_at_300_K_J_per_g_K": 0.537, "calculated_wavevectors": [{"at": "q = (0, 0, 1/2)", "percent_of_zone": 50.0, "modes_as_cm-1_and_gruneisen_parameter": [[86, 1.5], [86, 1.5], [88, 1.3], [88, 1.3], [157, 1.4], [157, 1.4], [158, 2.3], [158, 2.3], [161, 1.9], [161, 1.9], [172, 2.94], [172, 2.94], [180, 2.44], [180, 2.44], [194, 2.19], [194, 2.19], [197, 2.29], [197, 2.29], [203, 0.86], [203, 0.86], [234, 2.57], [234, 2.57], [238, 2.48], [238, 2.48], [247, 1.18], [247, 1.18], [271, 1.73], [271, 1.73], [281, 1.78], [281, 1.78], [292, 1.25], [292, 1.25], [292, 1.12], [292, 1.12], [386, 1.1], [386, 1.1], [397, 1.33], [397, 1.33], [401, 0.66], [401, 0.66], [401, 0.71], [401, 0.71], [405, 1.2], [405, 1.2], [410, 1.38], [410, 1.38], [431, 1.29], [431, 1.29], [493, 1.18], [493, 1.18], [493, 1.14], [493, 1.14], [559, 0.4], [559, 0.4], [571, 0.44], [571, 0.44], [612, 0.8], [612, 0.8], [661, 0.98], [661, 0.98], [665, 0.91], [665, 0.91], [682, 0.51], [682, 0.51], [705, 0.89], [705, 0.89], [718, 0.58], [718, 0.58], [772, 1.4], [772, 1.4], [830, 0.82], [830, 0.82], [842, 0.95], [842, 0.95], [900, 0.87], [900, 0.87], [905, 0.74], [905, 0.74], [985, 0.63], [985, 0.63], [992, 0.81], [992, 0.81], [1005, 0.78], [1005, 0.78], [1032, 0.75], [1032, 0.75], [1047, 1.01], [1047, 1.01], [1195, 0.81], [1195, 0.81]]}, {"at": "q = (1/2, 1/2, 1/2)", "percent_of_zone": 50.0, "modes_as_cm-1_and_gruneisen_parameter": [[115, 1.7], [115, 1.7], [122, 1.5], [122, 1.5], [132, 1.3], [132, 1.3], [148, 2.1], [148, 2.1], [154, 1.8], [154, 1.8], [161, 2.1], [161, 2.1], [192, 2.06], [192, 2.06], [197, 2.13], [197, 2.13], [201, 2.2], [201, 2.2], [222, 1.84], [222, 1.84], [243, 1.84], [243, 1.84], [250, 1.96], [250, 1.96], [255, 1.16], [255, 1.16], [275, 1.25], [275, 1.25], [287, 1.59], [287, 1.59], [291, 1.66], [291, 1.66], [301, 1.22], [301, 1.22], [332, 2.17], [332, 2.17], [363, 1.3], [363, 1.3], [374, 0.98], [374, 0.98], [396, 1.04], [396, 1.04], [403, 0.96], [403, 0.96], [410, 1.05], [410, 1.05], [427, 1.21], [427, 1.21], [506, 1.16], [506, 1.16], [524, 1.1], [524, 1.1], [566, 0.45], [566, 0.45], [575, 0.5], [575, 0.5], [621, 0.74], [621, 0.74], [645, 0.97], [645, 0.97], [659, 0.93], [659, 0.93], [672, 0.44], [672, 0.44], [704, 0.66], [704, 0.66], [721, 0.83], [721, 0.83], [771, 1.43], [771, 1.43], [849, 0.88], [849, 0.88], [871, 0.8], [871, 0.8], [893, 0.84], [893, 0.84], [908, 0.77], [908, 0.77], [984, 0.7], [984, 0.7], [990, 0.8], [990, 0.8], [1012, 0.75], [1012, 0.75], [1047, 0.76], [1047, 0.76], [1078, 0.91], [1078, 0.91], [1090, 0.92], [1090, 0.92]]}]}, "measured": ["Measured on YBO3 (monoclinic pseudo-vaterite, C2/c): bulk modulus 164 GPa (high-pressure powder XRD).", "Measured: volume 10.89 Å³/atom (diffraction)."], "structure": {"cell": {"a": 11.34, "b": 6.538, "c": 8.821}, "sites": [["Y", "4a", 0, 0, 0], ["Y", "8e", 0.3296, 0, 0], ["B", "4c", 0, 0.4241, 0.25], ["B", "8g", 0.1204, 0.7862, 0.25], ["O", "4c", 0, 0.8818, 0.25], ["O", "8f", 0, 0.3156, 0.1066], ["O", "8g", 0.1085, 0.5568, 0.25], ["O", "16h", 0.1751, 0.1587, 0.6084]], "relaxed_in": "r²SCAN", "starting_structure": "a calculated one from the Materials Project"}, "ground_state": {"method": "r²SCAN", "program": "dft", "energy_above_hull_meV_per_atom": 0, "magnetic_order": "none"}, "notes_on_the_results": {"notes": ["As a check, a set that samples the zone more coarsely (one special wavevector, in a supercell of 60 atoms) gives a mean coefficient of 6.8 × 10⁻⁶/K and a mean Grüneisen parameter of 1.44, both at 300 K. Along an axis the two sets' coefficients differ by up to 0.2 × 10⁻⁶/K. Both sets were chosen by the learned potentials PET-OMAD and PET-MAD, which give 7.2 and 7.3 × 10⁻⁶/K for the mean coefficient at 300 K, on structures that the potentials relaxed and DFT didn't.", "In the coarser set of wavevectors, the Grüneisen parameters of the groups of modes differ by up to 0.08, and their mean frequencies by up to 2%.", "No mode at these wavevectors has a negative Grüneisen parameter.", "In DFT the crystal has no imaginary mode at the wavevectors that were calculated for these numbers, near the volume that zero-point motion gives it. It is stable throughout the zone in the learned potentials PET-OMAD, PET-MAD and PET-OMat, on structures that the potentials relaxed and DFT didn't.", "A separate calculation of its harmonic spectrum, by frozen waves, found no imaginary mode at its own wavevectors."]}, "run_times": {"this_property": ["The learned potential PET-OMAD, relaxation, and quasi-harmonic phonons in supercells (30-atom unit cell): 9.1 min on 4 vCPUs (Intel Xeon).", "The learned potential PET-MAD, relaxation, and quasi-harmonic phonons in supercells (30-atom unit cell): 11 min on 4 vCPUs (Intel Xeon).", "The learned potential PET-OMat, relaxation, and quasi-harmonic phonons in supercells (30-atom unit cell): 8.9 min on 4 vCPUs (Intel Xeon).", "r²SCAN single point (30 atoms, 90 k-points): 45 s on 4 vCPUs (Intel Xeon).", "r²SCAN single point, 255 runs: from 12 s (30 atoms, 90 k-points) to 66 s (60 atoms, 24 k-points) on 16 vCPUs, summing to 1.9 h.", "Together these used 32 vCPU-hours."]}}